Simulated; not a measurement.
{"formula": "CaGe2O5", "space_group": "C2/c", "property": "lattice thermal conductivity", "of": {"temperature_K": 600}, "method": {"name": "the phonons' Boltzmann equation with three-phonon, four-phonon and isotope scattering, and wave-like tunnelling between branches, on forces from r²SCAN", "program": "The DFT code, phono3py 4.13 and FourPhonon 1.3, with our own scripts for the force constants", "known_error": "In our test of r²SCAN near 300 K on 7 crystals with such strongly damped phonons, it was typically a factor of 1.4 from the measured value, and mostly too low."}, "notes": ["The conductivity is a mean over directions, for the perfect lattice as it is at 0 K, whether or not that survives to this temperature.", "The force constants were fitted to the forces in 86 randomly displaced supercells, with Born charges found by perturbation theory with r²SCAN.", "The strongest bonds set the cubic forces' share, which says little of a loosely held atom.", "The carriers' medians are weighted by the heat that each mode carries, and that of the free path needn't be the product of the other two. These medians follow whichever modes still carry the heat, so more scattering can raise them.", "Branches are counted from the lowest at each wavevector.", "The phonons' mesh has 490 wavevectors, and a listed mode's share of the heat is that of all its equivalent wavevectors together. The modes nearest Γ also stand for the longer waves that the mesh misses, so their shares, and those of the lowest frequencies, depend on the mesh.", "Tunnelling between branches is in the conductivity, and is left out of the shares of the heat and of the medians. Tunnelling isn't calculated again for any figure in grains, with one isotope or without four-phonon scattering.", "The grains' walls are taken to scatter every phonon.", "Wavevectors q are in the reciprocal axes of the conventional cell.", "The remaining notes are on the crystal's structure and ground state.", "A measured crystal that otherwise matches it is reported with a distortion to a lower symmetry, which the calculated one lacks.", "The gap in r²SCAN is typically 20 to 30% too narrow, by our tests."], "caution": "Some of these results are doubtful; see the notes after them.", "structure": {"cell": {"a": 6.558, "b": 8.786, "c": 6.887, "beta": 113.21}, "sites": [["Ca", "4e", 0, 0.3291, 0.25], ["Ge", "4a", 0, 0, 0], ["Ge", "4e", 0, 0.685, 0.25], ["O", "4e", 0, 0.0689, 0.25], ["O", "8f", 0.1055, 0.202, 0.6017], ["O", "8f", 0.1934, 0.44, 0.9267]], "relaxed_in": "r²SCAN", "starting_structure": "a calculated one from the Materials Project"}, "values": {"conductivity_W_per_m_K": 3.7, "conductivity_by_axis_W_per_m_K": {"a": 3.7, "b": 3.5, "c": 3.6}, "principal_conductivities_W_per_m_K": [3.3, 3.5, 4.4], "isotopically_pure_conductivity_W_per_m_K": 3.7, "conductivity_in_100_nm_grains_W_per_m_K": 3.2, "lattice_thermal_diffusivity_mm2_per_s": 1.1, "isochoric_heat_capacity_MJ_per_m3_K": 3.31, "heat_carriers": {"median_free_path_nm": 11, "median_speed_km_per_s": 3.8, "median_lifetime_ps": 2.3, "percent_of_heat_capacity_that_carries_half_the_heat": 0.89}, "frequency_below_which_heat_is_carried_cm-1": {"50%": 80, "90%": 288}, "percent_of_heat_by_frequency_cm-1": {"0 to 50": 21, "50 to 100": 40, "100 to 150": 14, "150 to 200": 8, "200 to 250": 4, "250 to 300": 3, "300 to 350": 2, "350 to 400": 2, "400 to 450": 1, "over 450": 4}, "percent_of_heat_by_branch": {"1": 20, "2": 29, "3": 19, "4": 4, "5": 4, "6": 2, "7 to 48": 22}, "modes_that_carry_the_most_heat": [{"branch": 3, "at": "q = (0, 0, 1/7)", "equivalent_wavevectors": 2, "frequency_cm-1": 56, "speed_km_per_s": 7.3, "lifetime_ps": 14, "percent_of_heat": 4.3}, {"branch": 3, "at": "q = (0, 1/5, 0)", "equivalent_wavevectors": 2, "frequency_cm-1": 61, "speed_km_per_s": 7.9, "lifetime_ps": 8.9, "percent_of_heat": 3.5}, {"branch": 2, "at": "q = (0, 1/5, 1/7)", "equivalent_wavevectors": 4, "frequency_cm-1": 48, "speed_km_per_s": 4.5, "lifetime_ps": 14, "percent_of_heat": 2.8}, {"branch": 2, "at": "q = (0, 0, 1/7)", "equivalent_wavevectors": 2, "frequency_cm-1": 32, "speed_km_per_s": 4.8, "lifetime_ps": 19, "percent_of_heat": 2.4}, {"branch": 2, "at": "q = (0, 1/5, 0)", "equivalent_wavevectors": 2, "frequency_cm-1": 32, "speed_km_per_s": 4.0, "lifetime_ps": 20, "percent_of_heat": 2.0}, {"branch": 2, "at": "q = (1/7, 1/5, −1/7)", "equivalent_wavevectors": 4, "frequency_cm-1": 48, "speed_km_per_s": 5.0, "lifetime_ps": 7.3, "percent_of_heat": 1.9}, {"branch": 2, "at": "q = (1/7, 0, 0)", "equivalent_wavevectors": 2, "frequency_cm-1": 33, "speed_km_per_s": 4.2, "lifetime_ps": 17, "percent_of_heat": 1.8}, {"branch": 3, "at": "q = (1/7, 0, −1/7)", "equivalent_wavevectors": 2, "frequency_cm-1": 51, "speed_km_per_s": 6.2, "lifetime_ps": 7.7, "percent_of_heat": 1.8}], "heat_capacity_weighted_anharmonic_linewidth_percent_of_frequency": 4.2, "cubic_forces_at_classical_thermal_displacements_percent_of_harmonic": 20, "four_phonon_percent_of_heat_carrying_phonons_scattering": 11, "tunnelling_percent_of_conductivity": 21}, "ground_state": {"method": "r²SCAN", "program": "dft", "energy_above_hull_meV_per_atom": 0, "magnetic_order": "none"}, "notes_on_the_results": {"notes": ["The direction of the lowest principal value lies 32° from c.", "The conductivity would be 11% higher without four-phonon scattering, and 3% lower in the relaxation-time approximation.", "Our own correction for the longest sound waves, which phono3py's mesh samples poorly, gives 11% of the conductivity.", "At 600 K its phonons are strongly damped. Heat then also shifts their frequencies, which is left out, and can change the value by a third or more.", "A separate calculation of its harmonic spectrum, by frozen waves, found no imaginary mode at its own wavevectors."]}, "run_times": {"this_property": ["Drawing of randomly displaced supercells: 2 s on 4 vCPUs (AMD EPYC).", "r²SCAN single point, 70 runs: from 7 s (64 atoms, 6 k-points) to 19 s (80 atoms, 12 k-points) on 16 vCPUs (AMD EPYC), summing to 12 min.", "r²SCAN single point, 20 runs: from 12 s (64 atoms, 4 k-points) to 18 s (80 atoms, 3 k-points) on 4 vCPUs (AMD EPYC), summing to 4.8 min.", "r²SCAN DFPT permittivity and Born charges with their ground state (16 atoms, 48 k-points, 48-point k-mesh for the density and further k-points of its own for the field's response): 16 s on 16 vCPUs (AMD EPYC).", "phono3py and FourPhonon, phonon Boltzmann transport with three-phonon scattering and randomly sampled four-phonon processes, after a fit of force constants to given forces (16 atoms, 490 three-phonon q-points): 5.5 min on 16 vCPUs (AMD EPYC).", "Together these used 5.1 vCPU-hours."]}}